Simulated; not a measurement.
{"formula": "BiNbO4", "space_group": "C2", "property": "effective masses", "method": {"name": "r²SCAN without spin–orbit coupling or phonons, as the bare bands' conductivity masses, averaged over each edge's carriers at 300 K", "program": "The DFT code and BoltzTraP2 26.3.1", "known_error": "Without spin–orbit coupling, masses in compounds of Tl, Pb, Bi, Po or At can be far off, and in our tests on two lead chalcogenides were about four times the measured ones or more."}, "notes": ["A carrier's mass is the harmonic mean over directions.", "The distance to the next band is the least at one k-point, among the states within 0.1 eV of the edge.", "Spin–orbit coupling on its heavy atoms can change the masses markedly.", "Coordinates of k are in the reciprocal axes of the conventional cell.", "The remaining notes are on the crystal's structure and ground state.", "With spin–orbit coupling a gap in r²SCAN is usually too narrow, so it needn't be nearer the real one than the gap without."], "caution": "The crystal's structure or ground state is in some doubt; see the notes after the results.", "structure": {"cell": {"a": 6.081, "b": 5.625, "c": 5.816, "beta": 111.22}, "sites": [["Bi", "2a", 0, 0, 0], ["Nb", "2b", 0, 0.3713, 0.5], ["O", "4c", 0.1348, 0.2892, 0.8487], ["O", "4c", 0.2472, 0.0778, 0.4513]], "relaxed_in": "r²SCAN", "starting_structure": "a calculated one from the Alexandria database"}, "values": {"electron_mass_mₑ": 1.4, "electron_masses_by_direction_mₑ": {"along a": 0.8, "along b": 1.4, "normal to the ab plane": 8.4}, "electron_density_of_states_mass_mₑ": 2.5, "effective_density_of_conduction_states_at_300_K_per_cm3": 1e+20, "conduction_bottom_at": "zone-boundary point k = (0, 0, 0.5)", "distance_to_the_next_conduction_band_eV": 0.14, "hole_mass_mₑ": 1.3, "hole_masses_by_direction_mₑ": {"at 9° from the normal to the bc plane": 0.77, "along b": 1.2, "at 9° from c": 3.6}, "hole_density_of_states_mass_mₑ": 1.5, "effective_density_of_valence_states_at_300_K_per_cm3": 4.5e+19, "valence_top_at": "zone-boundary point k = (1, 0, −0.5)", "distance_to_the_next_valence_band_eV": 0.65}, "ground_state": {"method": "r²SCAN", "program": "dft", "energy_above_hull_meV_per_atom": 105, "magnetic_order": "none"}, "notes_on_the_results": {"notes": ["The remaining notes are on the crystal's structure and ground state.", "The crystal lies 105 meV per atom above another structure of this formula, a measured one (COD 1532718) in space group Pnna.", "Without spin–orbit coupling, a wide gap in r²SCAN of an oxide of Bi is typically within about 10% of the measured edge of absorption."]}, "run_times": {"this_property": ["r²SCAN single point with band energies, 6 runs (6 atoms, 96 k-points): from 6 s (bands at 1 k-point) to 17 s (bands at 301 k-points) on 4 vCPUs (AMD EPYC), summing to 81 s.", "BoltzTraP2, band interpolation and Boltzmann transport (6 atoms, 3 bands, 691 irreducible k-points): 15 s on 4 vCPUs (AMD EPYC).", "Together these used 6.4 vCPU-minutes."]}}